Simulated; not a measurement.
{"formula": "Li4Y3SbSe8", "space_group": "R-3m", "property": "electric field gradients and quadrupole couplings", "method": {"name": "r²SCAN", "program": "dft", "known_error": "In our tests on 74 crystals, 83 quadrupole couplings of various elements lay typically 10% from the measured ones, and within 25% four times in five, though small ones can be far off."}, "notes": ["The gradients are for atoms at rest. Vzz is the tensor's principal value of largest size. A coupling is the size of eQVzz/h, for the isotope's tabulated quadrupole moment Q (Stone, IAEA, INDC(NDS)-0833, 2021). A site's number counts its element's sites in the structure's order.", "Spin–orbit coupling is left out, which can move the gradients at and beside Sb. In our tests it moved some heavy elements' by next to nothing, and Bi's in Bi₂Se₃ by over half.", "The remaining notes are on the crystal's structure and ground state.", "The gap in r²SCAN is typically 20 to 30% too narrow, by our tests."], "values": {"sites": {"Li1": {"Vzz_1e21_V_per_m2": 0.01, "asymmetry": 0.0, "isotope": "7Li", "quadrupole_coupling_size_MHz": 0.0098, "highest_NQR_line_MHz": 0.0049}, "Li2": {"Vzz_1e21_V_per_m2": 0.013, "asymmetry": 0.08, "isotope": "7Li", "quadrupole_coupling_size_MHz": 0.013, "highest_NQR_line_MHz": 0.007}, "Y": {"Vzz_1e21_V_per_m2": 0.53, "asymmetry": 0.73}, "Sb": {"Vzz_1e21_V_per_m2": -1.9, "asymmetry": 0.0, "Vzz_axis": "along c", "isotope": "121Sb", "quadrupole_coupling_size_MHz": 24.9, "highest_NQR_line_MHz": 7.48}, "Se1": {"Vzz_1e21_V_per_m2": -0.53, "asymmetry": 0.0}, "Se2": {"Vzz_1e21_V_per_m2": 14.9, "asymmetry": 0.04}}}, "structure": {"cell": {"a": 8.134, "c": 19.474}, "sites": [["Li", "3a", 0, 0, 0], ["Li", "9e", 0.5, 0, 0], ["Y", "9d", 0.5, 0, 0.5], ["Sb", "3b", 0, 0, 0.5], ["Se", "6c", 0, 0, 0.2504], ["Se", "18h", 0.1666, 0.8334, 0.5842]], "relaxed_in": "r²SCAN", "starting_structure": "a calculated one from the Alexandria database"}, "ground_state": {"method": "r²SCAN", "program": "dft", "energy_above_hull_meV_per_atom": 7, "magnetic_order": "none"}, "notes_on_the_results": {"notes": ["By Löwdin's projections, Sb's p orbital along the axis of Vzz holds 0.78 electrons, and the two across it 0.76 each on average. These counts move charge from anions to cations, so they compare only between sites with like neighbours, and to about 0.03 electron. In our tests an imbalance of under 0.2 electron followed the gradient poorly."]}, "run_times": {"this_property": ["r²SCAN single point with electric field gradients (16 atoms, 5×5×5 k-mesh): 28 s on 4 vCPUs (Intel Xeon).", "r²SCAN single point (16 atoms, 5×5×5 k-mesh): 41 s on 4 vCPUs (Intel Xeon).", "Together these used 4.6 vCPU-minutes."]}}